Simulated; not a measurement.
{"formula": "Ni0.254Al0.746", "space_group": "Fm-3m", "property": "random alloy", "of": {"alloy": "Ni1-xAlx", "x": 0.746}, "method": {"name": "r²SCAN on a special quasirandom cell of 63 atoms, at 0 K and without the entropy of mixing", "program": "The DFT code, and icet 4.0 for the arrangement", "known_error": "In our tests on eight alloys of two metals, the mixing energy missed the measured or fitted one by 17 meV per atom on average, and by 48 in Cu–Au."}, "notes": ["The cell's spins were started in the ferromagnetic order that was found for Ni. No other start was tried, so a lower state may exist, and a real alloy's spins may be disordered. The mixing energy is taken from each end member's own lowest state, which for Al has no moments.", "The distances are means over each shared site's 12 nearest atoms.", "The formation energy is relative to fcc Al and ferromagnetic fcc Ni.", "Our list of phases has no other structure of this formula, so none was compared."], "values": {"mixing_energy_meV_per_atom": -237.3, "interaction_parameter_eV_per_shared_site": -1.252, "formation_energy_eV_per_atom": -0.237, "net_spin_moment_μB_per_atom": 0.0, "density_g_per_cm3": 4.2, "volume_Å3_per_atom": 13.85, "volume_above_vegards_law_percent": -3.8, "mean_nearest_neighbour_distances_Å": {"Ni–Ni": 2.79, "Ni–Al": 2.61, "Al–Al": 2.75}}, "structure": {"cell": {"a": 3.813}, "sites": [[{"Ni": 0.254, "Al": 0.746}, "4a", 0, 0, 0]], "relaxed_in": "r²SCAN", "starting_structure": "one between the relaxed Ni and Al, both begun in the structure of Ni, which is a measured one from the Crystallography Open Database"}, "ground_state": {"method": "r²SCAN", "program": "dft", "energy_above_hull_meV_per_atom": 182}, "notes_on_the_results": {"notes": ["Among measured and predicted phases the hull is of NiAl3 (Pnma) and Ni2Al3 (P-3m1), and lies 419 meV per atom below the end members in this structure, from which the mixing energy is taken.", "The mixing energy takes the end members on their usual meshes, and would be −236.2 meV per atom with them on the cell's own k-points. In our tests on small cells of metals, the k-points left errors of up to 4 meV per atom in the mixing energy.", "The cell ended with next to no moment.", "The structure is the supercell's average, in Ni's symmetry, and the atoms lie up to 0.37 Å from its sites. A learned potential took the relaxation's first steps, and DFT finished it."]}, "run_times": {"this_property": ["r²SCAN single point, 15 runs: from 1 s (1 atom, 9×9×9 k-mesh, spin-polarised) to 96 s (1 atom, 7,560 k-points, spin-polarised) on 4 vCPUs, summing to 2.9 min.", "r²SCAN single point (63 atoms, 120 k-points): 5.2 min on 16 vCPUs (AMD EPYC).", "r²SCAN relaxation, 7 runs: from 1 s (1 atom, 13×13×13 k-mesh, 2 steps) to 24 s (2 atoms, 4,000 k-points, spin-polarised, 5 steps) on 4 vCPUs, summing to 63 s.", "r²SCAN relaxation, 3 runs (spin-polarised): from 27 s (2 atoms, 10,976 k-points, 5 steps) to 35 min (63 atoms, 60 k-points, 6 steps) on 16 vCPUs, summing to 69 min.", "r²SCAN single point with band energies, 2 runs (1 atom): 1 s (14×14×14 k-mesh, bands at 376 k-points) and 10 s (27×27×27 k-mesh, bands at 572 k-points, spin-polarised) on 4 vCPUs.", "The learned potential PET-MAD, first guess at the structure, which DFT may not use (1 atom): 12 s on 4 vCPUs (Intel Xeon).", "The learned potential PET-OMat, relaxations of the shaken end members, with the choice of their supercell (63 atoms): 40 s on 4 vCPUs (Intel Xeon).", "icet and the learned potential PET-OMat, search for a special quasirandom structure, and its relaxation to start DFT from (63 atoms): 30 s on 4 vCPUs (Intel Xeon).", "Together these used 20 vCPU-hours.", "Its runs, timed or not, include those on its pure end members."]}}